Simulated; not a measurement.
{"formula": "PdH", "space_group": "Fm-3m", "property": "relaxed structure and ground state", "method": {"name": "r²SCAN0", "program": "dft", "in_general": "The crystal is relaxed with density functional theory in a plane-wave PAW code, using r²SCAN0, a hybrid of r²SCAN with a quarter of exact exchange, with spin. DFT starts from a learned potential's guess (PET-MAD or PET-OMat) where that lies near the starting structure, and from the starting structure too where the guess goes far. A few collinear magnetic orders are tried wherever a moment survives, and the relaxation keeps the starting symmetry unless such an order lowers it. All this is at 0 K, for perfectly ordered crystals, without zero-point energy, spin–orbit coupling, a Hubbard U or long-range dispersion forces. Here r²SCAN relaxes each crystal first and searches its magnetic orders. r²SCAN0 then relaxes it again on a coarser k-mesh, and its energy is corrected to the usual mesh by the change that r²SCAN shows between the two. In HSE06, where we tested it, that leaves an error of about 2 meV per atom in an insulator, and up to 20 in a metal. Where both functionals give a crystal no moments and a gap of over 0.15 eV, and r²SCAN shows that the coarser mesh displaces its structure, that is corrected in the same way."}, "notes": ["r²SCAN0 began from r²SCAN's result, and ran on a coarser k-mesh. Its energy is corrected to the usual mesh by the change that r²SCAN shows between the two, which in a metal leaves it uncertain by 5 to 20 meV per atom."], "structure": {"cell": {"a": 4.077}, "sites": [["Pd", "4a", 0, 0, 0], ["H", "4b", 0.5, 0.5, 0.5]], "relaxed_in": "r²SCAN0", "starting_structure": "a measured one from the Crystallography Open Database", "before_relaxation": {"space_group": "Fm-3m", "cell": {"a": 4.085}, "sites": [["Pd", "4a", 0, 0, 0], ["H", "4b", 0.5, 0.5, 0.5]]}}, "values": {"volume_Å3_per_atom": 8.47, "density_g_per_cm3": 10.53, "formation_energy_eV_per_atom": -0.137, "band_gap_eV": 0.0, "magnetic_order": "none"}, "measured": ["Measured at an unlisted temperature: a = 4.085 Å (Schirber and Morosin, Physical Review B 12, 117, 1975; COD 1539199). The relaxed volume is 0.6% smaller."], "notes_on_the_results": {"notes": ["Relaxed PdH: space group Fm-3m, 2 atoms in the primitive cell, 8.47 Å³ per atom, 10.53 g/cm³", "Neighbours: Pd has 6 H at 2.04 Å and 12 Pd at 2.88 Å [PdH₆ octahedron]. H has 6 Pd at 2.04 Å.", "Formation energy: −0.137 eV per atom, from fcc Pd (space group Fm-3m, ferromagnetic in the lowest state that our search found in r²SCAN0, unlike the real metal) and H₂ molecules.", "Magnetism: no moments. No lower state with moments came from a search in r²SCAN, or from a start with high spins in r²SCAN0.", "r²SCAN had relaxed the crystal to 8.62 Å³ per atom.", "Band gap (r²SCAN0): none, so it is a metal."]}, "run_times": {"this_calculation": ["r²SCAN single point, 6 runs (2 atoms): from 2 s (14×14×14 k-mesh) to 7 s (8×8×8 k-mesh, spin-polarised) on 4 vCPUs, summing to 24 s.", "r²SCAN relaxation, 3 runs (2 atoms): from 5 s (23×23×23 k-mesh, 4 steps) to 14 s (17×17×17 k-mesh, spin-polarised, 5 steps) on 4 vCPUs, summing to 28 s.", "r²SCAN0 single point, 4 runs (2 atoms, 14×14×14 k-mesh): from 27 s to 43 s (spin-polarised) on 16 vCPUs, summing to 2.2 min.", "PBEsol+U single point (2 atoms, 5×5×5 k-mesh, spin-polarised): 6 s on 4 vCPUs (Intel Xeon).", "r²SCAN0 relaxation (2 atoms, 14×14×14 k-mesh, 5 steps): 80 s on 16 vCPUs (AMD EPYC).", "Together these used 60 vCPU-minutes."]}}